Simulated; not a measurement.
{"formula": "BiCuOS", "space_group": "P4/nmm", "property": "Bader charges", "method": {"name": "r²SCAN, with Bader's analysis of the density", "program": "our DFT code", "known_error": "In our tests on over 100 crystals, our DFT code's and VASP's mean charges of an element differed by 0.01 e in the median, and by about 0.3 e at most, in perchlorates, where our DFT code's match a calculation with all the electrons."}, "notes": ["A Bader charge is not an oxidation state: in a salt it's usually smaller, and in an alloy it also counts how the atoms share the space.", "Our own script averages the atoms' charges, and gives any maximum of the density on a bond between two like atoms of a non-metal or metalloid to those atoms.", "The values leave out spin–orbit coupling.", "The remaining notes are on the crystal's structure and ground state.", "The ground state's two gaps alone don't show whether spin–orbit coupling has inverted the bands.", "r²SCAN puts Cu's and Ag's filled d levels too high, so such a compound's gap is typically 0.6 to 1.1 eV too narrow, and can close.", "With spin–orbit coupling a gap in r²SCAN is usually too narrow, unless the bands are inverted, so it needn't be nearer the real one than the gap without."], "structure": {"origin_choice": 2, "cell": {"a": 3.858, "c": 8.624}, "sites": [["Bi", "2c", 0.25, 0.25, 0.3525], ["Cu", "2a", 0.75, 0.25, 0], ["O", "2b", 0.75, 0.25, 0.5], ["S", "2c", 0.25, 0.25, 0.8353]], "relaxed_in": "r²SCAN", "starting_structure": "a calculated one, made by putting other elements into a structure from the Materials Project or the Crystallography Open Database and relaxing it with the learned potential PET-OMat"}, "values": {"mean_charges_e": {"Bi": 1.82, "Cu": 0.47, "O": -1.24, "S": -1.05}, "mean_basin_volumes_Å3": {"Bi": 18.3, "Cu": 12.2, "O": 12.1, "S": 21.7}}, "ground_state": {"method": "r²SCAN", "program": "our DFT code", "energy_above_hull_meV_per_atom": 0, "magnetic_order": "none"}, "run_times": {"this_property": ["Our DFT code, r²SCAN single point with Bader charges (8 atoms, 294 k-points): 9 s on 4 vCPUs (AMD EPYC)."]}}